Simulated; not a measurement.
{"formula": "Na2Se", "space_group": "Fm-3m", "property": "point defect", "of": {"defect": "interstitial Li"}, "method": {"name": "DD-RSH-CAM supercell at one k-point, with the atoms held where r²SCAN+rVV10 left them after a search in PBEsol, and corrected for its size", "program": "VASP 6.6.1, with our DFT code for the band gap and the permittivities, and pydefect 0.10.1 for the correction"}, "notes": ["Charges from +1 to −1 were calculated, in a supercell of 48 atoms whose images lie 11.7 Å apart. There, at one mean-value k-point, away from Γ, VASP relaxed four defect structures with PBEsol, and then, with r²SCAN+rVV10, the best at each charge that the defect held. A relaxation stops, often at its first step in the second functional, once it is predicted to gain under 4 meV more in the first or 8 meV in the second, and that gain is counted. One that runs out of steps may have up to 50 meV left. The size correction (after Kumagai and Oba) uses a static permittivity of 6.3.", "Only the nearest neighbours are listed, so longer bonds may be left out.", "A shallow level's depth isn't the hybrid's own, since the model takes its mass and permittivity from the study in r²SCAN.", "The remaining notes are on the crystal's structure and ground state.", "The gap in r²SCAN+rVV10 is typically 20 to 30% too narrow, by our tests."], "caution": "Some of these results are doubtful; see the notes after them.", "values": {"host_band_gap_eV": 4.29, "stable_charges": [1, 0], "transition_levels": [{"charges": "+1/0", "above_valence_band_eV": 4.21, "below_conduction_band_eV": 0.09, "kind": "shallow donor"}]}, "structure": {"cell": {"a": 6.751}, "sites": [["Na", "8c", 0.25, 0.25, 0.25], ["Se", "4a", 0, 0, 0]], "relaxed_in": "r²SCAN+rVV10", "starting_structure": "a measured one from the Crystallography Open Database"}, "ground_state": {"method": "r²SCAN+rVV10", "program": "our DFT code", "energy_above_hull_meV_per_atom": 0, "magnetic_order": "none"}, "notes_on_the_results": {"notes": ["VASP then ran DD-RSH-CAM on two of the defect's structures and on the perfect cell, with the atoms held. Those are the states that were stable in r²SCAN or might become so, and the hybrid hasn't tested any other charge. The valence-band top is the perfect cell's highest level, moved by r²SCAN's step from its k-point to the true top, and the gap of 4.3 eV is DD-RSH-CAM's by our DFT code. DD-RSH-CAM's share of exact exchange falls from 100% at short range to 28% at long range, which is the inverse of the crystal's electronic permittivity, and is half way between at 0.5 Å.", "As the Fermi level rises through the gap, the defect's charge goes from +1 to 0. (+1/0) is shallow: no deeper state of its electron was found, and a hydrogen-like model with a calculated band mass of 0.26 free-electron masses binds it by roughly 0.089 eV. No negative state was found to be stable in the gap.", "Counting from the valence-band top, the study from r²SCAN+rVV10's energies, in HSE06's gap of 3.0 eV, has (+1/0) shallow, about 0.089 eV from the conduction-band bottom by a hydrogen-like model.", "At a charge of +1, it has 8 Na at 3.04 to 3.07 Å and 6 Se at 3.21 to 3.25 Å.", "In DD-RSH-CAM some of the charge is in a band at a charge of 0, so that state is left out.", "These further numbers aren't settled. A state at a charge of 0 isn't counted, since some of the charge is in a band. If it is counted, then by DD-RSH-CAM's own states, at +1 and 0, (+1/0) lies 0.17 eV below the conduction-band bottom. The energy of so spread an electron depends on the cell. At its one k-point, the perfect crystal's lowest empty level lies 0.63 eV above the conduction-band bottom, and the electron gains up to 0.47 eV by exchange with itself.", "The remaining notes are on the crystal's structure and ground state.", "Learned potentials relaxed some other structures of this formula and put them higher, and DFT didn't calculate them, so one may still be lower."], "on_the_method": {"known_error": "This sort of defect wasn't checked systematically, but donors' levels deeper than 0.1 eV were 0.4 eV from measured ones on average, and anion vacancies' 0.2 eV."}}, "run_times": {"this_property": ["Our DFT code, r²SCAN DFPT permittivity and Born charges with their ground state (3 atoms, 6×6×6 k-mesh, further k-points of its own for the field's response): 9 s on 4 vCPUs (AMD EPYC).", "Our DFT code, RPA@r²SCAN dielectric matrix at one q-point with its ground state (3 atoms, 2×2×2 k-mesh, 690 empty bands, 150 eV screening cutoff): 8 s on 4 vCPUs (Intel Xeon).", "Our DFT code, DD-RSH-CAM single point (3 atoms, 5×5×5 k-mesh): 13 s on 16 vCPUs (Intel Xeon).", "Our DFT code, DD-RSH-CAM's screened stand-in single point with band energies (3 atoms, 5×5×5 k-mesh, bands at 1 k-point): 9 s on 16 vCPUs (Intel Xeon).", "Our DFT code, r²SCAN single point, 2 runs (3 atoms): 4 s (5×5×5 k-mesh) and 5 s (8×8×8 k-mesh) on 4 vCPUs (AMD EPYC).", "Our DFT code, r²SCAN single point with band energies, 2 runs (3 atoms, 5×5×5 k-mesh): 5 s (bands at 9 k-points) and 6 s (bands at 47 k-points) on 4 vCPUs (AMD EPYC).", "Our DFT code, HSE06 single point with band energies (3 atoms, 5×5×5 k-mesh, bands at 1 k-point): 8 s on 16 vCPUs (AMD EPYC).", "Our DFT code, r²SCAN single point with band energies (3 atoms, 6×6×6 k-mesh, bands at 4 k-points): 6 s on 4 vCPUs (AMD EPYC).", "Our DFT code, r²SCAN DFPT Γ-point phonons, permittivity and Born charges with their ground state (3 atoms, 6×6×6 k-mesh, further k-points of its own for the field's response): 21 s on 4 vCPUs (AMD EPYC).", "pydefect, finite-size charge corrections, 5 runs: 2 s each on 4 vCPUs (AMD EPYC), summing to 10 s.", "Its runs, timed or not, include those on the perfect crystal, and the semilocal search for the defect's structures."]}}